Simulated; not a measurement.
{"formula": "Co3PtAl4", "space_group": "P4/mmm", "property": "altermagnetism and spin splitting", "method": {"name": "r²SCAN", "program": "dft", "known_error": "Its classing of a given order agreed with a second analysis for all 137 antiferromagnets in our tests, so it is as sure as the calculated order and structure."}, "notes": ["In the calculated order, spins are parallel out to 2.85 Å, and opposed in half of the Co1–Co1 pairs at 2.89 Å and in half of the Co2–Co2 pairs at 2.89 Å. An element's sites are numbered as they come in the structure. The real crystal's pattern can be another.", "The values leave out spin–orbit coupling.", "The remaining notes are on the crystal's structure and ground state.", "r²SCAN puts the magnetic metals Cr, Fe and Co too low in energy beside many of their compounds, so one that has been made can seem unstable, most of all where that element is among its competing phases.", "r²SCAN can give a metal moments that are too large, or that the real one lacks, and can choose the wrong order."], "caution": "The crystal's structure or ground state is in some doubt; see the notes after the results.", "values": {"is_altermagnet": false, "largest_spin_moment_within_a_sphere_μB": 0.88}, "structure": {"cell": {"a": 2.889, "c": 11.72}, "sites": [["Pt", "1a", 0, 0, 0], ["Co", "1b", 0, 0, 0.5], ["Co", "2g", 0, 0, 0.2572], ["Al", "2h", 0.5, 0.5, 0.1429], ["Al", "2h", 0.5, 0.5, 0.3806]], "relaxed_in": "r²SCAN", "starting_structure": "a guess, made by putting other elements into a known structure and scaling its cell"}, "ground_state": {"method": "r²SCAN", "program": "dft", "energy_above_hull_meV_per_atom": 33, "magnetic_order": "antiferromagnetic"}, "notes_on_the_results": {"notes": ["It isn't an altermagnet, since a translation takes one spin's atoms to the other's, which makes the two spins' bands the same at every k-point. None of the orders that were searched is one.", "The remaining notes are on the crystal's structure and ground state.", "In its magnetic order, a distortion strains the crystal by up to 2.1%, which is averaged out in the structure that is given."]}}